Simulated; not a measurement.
{"formula": "NaAl(PO4)F", "space_group": "C2/c", "property": "refractive index and optical absorption", "method": {"name": "r²SCAN by independent particles, moved to HSE06's gap, without excitons, local fields, phonons or spin–orbit coupling", "program": "dft", "known_error": "In our tests on 54 crystals with direct gaps over 1.2 eV, it missed the refractive index measured below the gap by 3% on average, while Abbe numbers were about a quarter too high, and absorption near the edge was often only half the measured."}, "notes": ["The onsets share the error of HSE06's gap. In our tests on 19 crystals other than halides to which it gave over 6 eV, HSE06 missed the measured gap, mostly an edge of absorption, by 0.65 eV on average, and was usually too narrow.", "The remaining notes are on the crystal's structure and ground state.", "The gap in r²SCAN is typically 20 to 30% too narrow, by our tests."], "structure": {"cell": {"a": 6.414, "b": 8.228, "c": 6.879, "beta": 115.46}, "sites": [["Na", "4e", 0, 0.332, 0.25], ["Al", "4a", 0, 0, 0], ["P", "4e", 0, 0.6828, 0.25], ["O", "8f", 0.0947, 0.2095, 0.6217], ["O", "8f", 0.1916, 0.43, 0.9027], ["F", "4e", 0, 0.07, 0.25]], "relaxed_in": "r²SCAN", "starting_structure": "a measured one from the Crystallography Open Database"}, "values": {"refractive_index_at_long_wavelengths": 1.56, "electronic_permittivity": 2.44, "refractive_index_at_589_nm": 1.57, "refractive_index_at_589_nm_by_polarisation": {"nearly perpendicular to the bc plane": 1.57, "at 6° from c": 1.57, "along b": 1.58}, "birefringence_at_long_wavelengths": 0.011, "birefringence_at_589_nm": 0.011, "abbe_number": 99, "onset_of_direct_absorption_at_1_per_μm_eV": 9.0, "onset_above_band_gap_eV": 1.25, "onset_of_direct_absorption_at_10_per_μm_eV": 9.6, "direct_absorption_at_589_nm_per_μm": 0, "efficiency_of_an_ideal_solar_cell_0.5_μm_thick_by_direct_absorption_percent": 0.0}, "ground_state": {"method": "r²SCAN", "program": "dft", "energy_above_hull_meV_per_atom": 0, "magnetic_order": "none"}, "notes_on_the_results": {"notes": ["Every transition is moved up by 1.15 eV, which makes the least direct gap 7.75 eV, as in HSE06. That is also its band gap.", "The transition across r²SCAN's least direct gap, at Γ, is forbidden or nearly so: its Kane energy 2|p|²/m is under 0.01 eV. The first transition at that point whose mean Kane energy is 1 eV or more lies 1.44 eV higher.", "Direct absorption that is under 1 per μm, but can still matter in a thick piece, begins at the least direct gap of 7.75 eV.", "Some polarisation reaches 1 per μm at 8.96 eV, and at 9.13 eV all of them do, a spread of 0.17 eV. The first polarisation lies at 44° from c and the last along b, 90° apart.", "Up to 15 eV, the mean ε₂, smoothed, has peaks of 3.1 at 12.6 eV and 2.5 at 14.2 eV."]}, "run_times": {"this_property": ["HSE06 single point with band energies (16 atoms, 45 k-points, bands at 4 k-points): 12 s on 16 vCPUs (AMD EPYC).", "r²SCAN single point with independent-particle optics, 2 runs (16 atoms, 120 k-points): 15 s (1 k-point for the optics, 31 empty bands) and 4.7 min (45 empty bands) on 4 vCPUs (AMD EPYC).", "Together these used 23 vCPU-minutes."]}}